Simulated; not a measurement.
{"formula": "Mg4SiTe6", "space_group": "Cc", "property": "electric field gradients and quadrupole couplings", "method": {"name": "r²SCAN+rVV10", "program": "dft", "known_error": "In our tests on 74 crystals, 83 quadrupole couplings of various elements lay typically 10% from the measured ones, and within 25% four times in five, though small ones can be far off."}, "notes": ["The gradients are for atoms at rest. Vzz is the tensor's principal value of largest size. A coupling is the size of eQVzz/h, for the isotope's tabulated quadrupole moment Q (Stone, IAEA, INDC(NDS)-0833, 2021). A site's number counts its element's sites in the structure's order.", "Spin–orbit coupling is left out, which can move the gradients at and beside Te. In our tests it moved some heavy elements' by next to nothing, and Bi's in Bi₂Se₃ by over half.", "The remaining notes are on the crystal's structure and ground state.", "Without spin–orbit coupling, a narrow gap in r²SCAN+rVV10 of a compound of Sb, Te, Hg or Tl can be too wide as well as too narrow."], "values": {"sites": {"Mg1": {"Vzz_1e21_V_per_m2": 0.66, "asymmetry": 0.25, "Vzz_axis": "at 81° to its shortest bond (to Te)", "isotope": "25Mg", "quadrupole_coupling_size_MHz": 3.2, "highest_NQR_line_MHz": 0.947}, "Mg2": {"Vzz_1e21_V_per_m2": 1.04, "asymmetry": 0.43, "Vzz_axis": "at 89° to its shortest bond (to Te)", "isotope": "25Mg", "quadrupole_coupling_size_MHz": 5.03, "highest_NQR_line_MHz": 1.46}, "Mg3": {"Vzz_1e21_V_per_m2": 0.76, "asymmetry": 0.64, "Vzz_axis": "at 81° to its shortest bond (to Te)", "isotope": "25Mg", "quadrupole_coupling_size_MHz": 3.65, "highest_NQR_line_MHz": 1.02}, "Mg4": {"Vzz_1e21_V_per_m2": 0.91, "asymmetry": 0.34, "Vzz_axis": "at 90° to its shortest bond (to Te)", "isotope": "25Mg", "quadrupole_coupling_size_MHz": 4.36, "highest_NQR_line_MHz": 1.28}, "Si": {"Vzz_1e21_V_per_m2": -0.54, "asymmetry": 0.62}, "Te1": {"Vzz_1e21_V_per_m2": 37.2, "asymmetry": 0.22}, "Te2": {"Vzz_1e21_V_per_m2": 41.9, "asymmetry": 0.36}, "Te3": {"Vzz_1e21_V_per_m2": 37.8, "asymmetry": 0.22}, "Te4": {"Vzz_1e21_V_per_m2": 4.06, "asymmetry": 0.69}, "Te5": {"Vzz_1e21_V_per_m2": 40.8, "asymmetry": 0.32}, "Te6": {"Vzz_1e21_V_per_m2": 5.11, "asymmetry": 0.62}}}, "structure": {"cell": {"a": 13.75, "b": 7.857, "c": 13.741, "beta": 110.07}, "sites": [["Mg", "4a", 0, 0.0791, 0], ["Mg", "4a", 0.1338, 0.3113, 0.3464], ["Mg", "4a", 0.3215, 0.3928, 0.694], ["Mg", "4a", 0.3467, 0.11, 0.009], ["Si", "4a", 0.0699, 0.2255, 0.7559], ["Te", "4a", 0.1153, 0.48, 0.6715], ["Te", "4a", 0.1414, 0.0342, 0.2049], ["Te", "4a", 0.1472, 0.276, 0.9461], ["Te", "4a", 0.3233, 0.2454, 0.5078], ["Te", "4a", 0.3785, 0.2577, 0.2059], ["Te", "4a", 0.4504, 0.2703, 0.8877]], "relaxed_in": "r²SCAN+rVV10", "starting_structure": "a calculated one from the Alexandria database"}, "ground_state": {"method": "r²SCAN+rVV10", "program": "dft", "energy_above_hull_meV_per_atom": 26, "magnetic_order": "none"}, "run_times": {"this_property": ["r²SCAN+rVV10 single point with electric field gradients (22 atoms, 64 k-points): 35 s on 16 vCPUs (AMD EPYC)."]}}